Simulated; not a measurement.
{"formula": "NiPdF6", "space_group": "Fm-3m", "property": "electric field gradients and quadrupole couplings", "method": {"name": "r²SCAN+U (U = 2.4 eV on Ni)", "program": "our DFT code", "known_error": "In our tests on 74 crystals, none a known magnet or with a U, 83 quadrupole couplings lay typically 10% from the measured ones, but small ones can be far off, and in four salts with nearly degenerate d orbitals Fe's Mössbauer splittings were mostly 1.6 to 3 times too large."}, "notes": ["The gradients are for atoms at rest. Vzz is the tensor's principal value of largest size. A coupling is the size of eQVzz/h, for the isotope's tabulated quadrupole moment Q (Stone, IAEA, INDC(NDS)-0833, 2021).", "The gradient at Ni is less sure than the known error says. In our repeats of gradients over 0.3 × 10²¹ V/m² that passed our other checks, our DFT code's and VASP's sizes differed by over a quarter at 17 of 48 sites of Ni and 12 of 44 of Ir, against 4% of all others.", "The gradients are those of the magnetic state, whose order, uneven filling of the orbitals or slight distortion can give a site a gradient or an asymmetry that the structure's symmetry forbids. Where it makes a site's atoms differ, the largest is given. An NQR line leaves out the hyperfine field of that order, which would split it.", "The remaining notes are on the crystal's structure and ground state.", "In our tests on five chlorides and bromides, the gap in r²SCAN with a U was up to 1.5 eV too narrow. We have tested no fluoride, whose gap may be several eV too narrow.", "r²SCAN+U can choose the wrong magnetic order, or give one to a crystal that really has none."], "caution": "The crystal's structure or ground state is in some doubt; see the notes after the results.", "values": {"sites": {"Ni": {"Vzz_1e21_V_per_m2": 0.01, "asymmetry": 0.0, "isotope": "61Ni", "quadrupole_coupling_size_MHz": 0.041, "highest_NQR_line_MHz": 0.02}, "Pd": {"Vzz_1e21_V_per_m2": null}, "F": {"Vzz_1e21_V_per_m2": 26.5, "asymmetry": 0.0, "Vzz_axis": "along ⟨100⟩ (along its bonds to Ni and Pd)"}}}, "structure": {"cell": {"a": 7.767}, "sites": [["Ni", "4a", 0, 0, 0], ["Pd", "4b", 0.5, 0.5, 0.5], ["F", "24e", 0.2537, 0, 0]], "relaxed_in": "r²SCAN+U (U = 2.4 eV on Ni)", "starting_structure": "a calculated one from the Alexandria database"}, "ground_state": {"method": "r²SCAN+U", "program": "our DFT code", "energy_above_hull_meV_per_atom": 91, "magnetic_order": "antiferromagnetic"}, "notes_on_the_results": {"notes": ["In 10²¹ V/m², Vzz comes out as −0.1 (asymmetry 0.00) at Pd. That isn't given as a value, since it's what is left of large parts that cancel, on which our codes have disagreed.", "Among the atoms of F, Vzz lies along 3 different directions.", "By Löwdin's projections, F's p orbital along the axis of Vzz holds 1.63 electrons, and the two across it 1.99 each on average. These counts move charge from anions to cations, so they compare only between sites with like neighbours, and to about 0.03 electron. In our tests such counts followed large changes of a gradient, but not always those of about 10%.", "The remaining notes are on the crystal's structure and ground state.", "The crystal lies 91 meV per atom above another structure of this formula, one built by analogy with a form of NiPtF₆, in space group R-3."]}, "run_times": {"this_property": ["Our DFT code, r²SCAN+U single point with electric field gradients (16 atoms, 196 k-points, spin-polarised): 17 s on 16 vCPUs (AMD EPYC).", "Our DFT code, r²SCAN+U single point (16 atoms, 196 k-points, spin-polarised): 22 s on 16 vCPUs (AMD EPYC).", "Together these used 10 vCPU-minutes."]}}